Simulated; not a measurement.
{"formula": "La4Bi2PSe", "space_group": "P2/m", "property": "relaxed structure and formation energy", "method": {"name": "r²SCAN+rVV10", "program": "dft"}, "notes": ["A learned potential took the relaxation's first steps, and DFT finished it. No distortion of lower symmetry was looked for, except any that an order of spins or orbitals brings, so the crystal may be unstable against one.", "The values with spin–orbit coupling rest on a further run, with no atom moved. All the others leave it out.", "The hull is built from a list of measured and predicted phases of these elements, in the same method. Most of those were relaxed by a learned potential and then loosely by DFT, which in a few left the potential's cell as it was.", "Without spin–orbit coupling, which lowers free atoms of Tl, Pb, Bi and Po, the cohesive energy is too high.", "The states at the Fermi level are averaged over about 0.1 eV.", "A label such as La1 counts that element's sites, in the structure's order.", "The formation energy is relative to double hcp La, rhombohedral Bi, black P (measured enthalpies usually start from red P or else from white P, which lies higher) and trigonal Se.", "Our list of phases has no other structure of this formula, so none was compared."], "values": {"formation_energy_eV_per_atom": -1.665, "energy_above_hull_meV_per_atom": 51, "cohesive_energy_eV_per_atom": 5.2, "band_gap_eV": 0.0, "states_at_fermi_level_per_eV_per_atom": 0.32, "unenhanced_sommerfeld_coefficient_mJ_per_K2_per_mol_of_atoms": 0.75, "density_g_per_cm3": 7.05, "volume_Å3_per_atom": 31.88, "magnetic_order": "none", "formation_energy_with_spin_orbit_eV_per_atom": -1.661, "band_gap_with_spin_orbit_eV": 0.0, "states_at_fermi_level_with_spin_orbit_per_eV_per_atom": 0.33, "dimensions_of_bonding": 3, "is_polar": false, "nearest_neighbours_Å": {"La–P": 3.05, "La–Se": 3.12, "La–Bi": 3.22}, "neighbours": {"La1": "2 P at 3.06 Å, 1 Se at 3.12 Å and 3 Bi (1 at 3.22 and 2 at 3.29 Å)", "La2": "1 P at 3.05 Å, 2 Se at 3.12 Å and 3 Bi (2 at 3.23 and 1 at 3.29 Å)", "Bi1": "6 La (2 at 3.22 and 4 at 3.23 Å) [octahedron, angles 86 to 94°]", "Bi2": "6 La at 3.29 Å [octahedron, angles 86 to 94°]", "P": "6 La (2 at 3.05 and 4 at 3.06 Å) [PLa₆ octahedron, angles 86 to 94°]", "Se": "6 La at 3.12 Å [SeLa₆ octahedron, angles 86 to 94°]"}, "lowest_mixture_of_other_formulas": [{"formula": "LaBi", "space_group": "Fm-3m", "share_of_atoms": 0.5, "formation_energy_eV_per_atom": -1.305, "structure_is_from": "the Materials Project"}, {"formula": "La2PSe", "space_group": "R-3m", "share_of_atoms": 0.5, "formation_energy_eV_per_atom": -2.127, "structure_is_from": "Alexandria"}], "energy_above_that_mixture_meV_per_atom": 51}, "structure": {"cell": {"a": 7.759, "b": 4.477, "c": 7.779, "beta": 109.26}, "sites": [["La", "2m", 0.2363, 0, 0.7284], ["La", "2n", 0.2487, 0.5, 0.2676], ["Bi", "1a", 0, 0, 0], ["Bi", "1e", 0.5, 0.5, 0], ["P", "1f", 0, 0.5, 0.5], ["Se", "1g", 0.5, 0, 0.5]], "relaxed_in": "r²SCAN+rVV10", "before_relaxation": {"source": "a calculated one from the Alexandria database", "space_group": "P2/m", "cell": {"a": 7.779, "b": 4.488, "c": 7.818, "beta": 109.27}, "sites": [["La", "2m", 0.2354, 0, 0.7268], ["La", "2n", 0.2486, 0.5, 0.2694], ["Bi", "1a", 0, 0, 0], ["Bi", "1e", 0.5, 0.5, 0], ["P", "1f", 0, 0.5, 0.5], ["Se", "1g", 0.5, 0, 0.5]]}}, "notes_on_the_results": {"notes": ["Through its 2 P and 1 Se, La1 shares edges with 3 La, and corners with 9 La (La–P/Se–La 92 to 180°). Through its 1 P and 2 Se, La2 shares edges with 3 La, and corners with 9 La (La–P/Se–La 92 to 180°). That count leaves out Bi.", "No lower state came from starting with parallel spins."], "on_the_method": {"known_error": "On compounds with a large volume per atom in our tests, it missed measured formation enthalpies by 0.06 eV per atom and volumes by 1.7% on average. Its competing phases and elements may have used any of our builds. Put on one zero, their energies agreed within 0.13 meV per atom in nine of ten, but about one magnetic run in fifty ended in another state."}}, "run_times": {"relaxation_and_ground_state": ["The learned potential PET-MAD, first guess at the structure, which DFT may not use (8 atoms): 9 s on 4 vCPUs (AMD EPYC).", "r²SCAN+rVV10 single point, 2 runs (8 atoms): 8 s (120 k-points, light settings) and 18 s (36 k-points, spin-polarised) on 4 vCPUs (AMD EPYC).", "r²SCAN+rVV10 single point, 3 runs (8 atoms): from 9 s (120 k-points, spin-polarised, light settings) to 13 s (336 k-points) on 16 vCPUs (AMD EPYC), summing to 31 s.", "r²SCAN+rVV10 relaxation (8 atoms, 144 k-points, 5 steps): 12 s on 16 vCPUs (AMD EPYC).", "r²SCAN+rVV10 single point with band energies (8 atoms, 168 k-points, bands at 265 k-points): 15 s on 16 vCPUs (AMD EPYC).", "r²SCAN+rVV10 single point with density of states (8 atoms, 80 k-points, 640-point k-mesh for the density of states): 12 s on 16 vCPUs (AMD EPYC).", "r²SCAN+rVV10+SOC single point with density of states (8 atoms, 80 k-points, 640-point k-mesh for the density of states): 51 s on 16 vCPUs (AMD EPYC).", "Together these used 35 vCPU-minutes."]}}